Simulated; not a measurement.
{"formula": "Ca7TiN6", "space_group": "Ibam", "property": "relaxed structure and formation energy", "method": {"name": "r²SCAN", "program": "dft", "known_error": "On compounds other than oxides and halides in our tests, it missed measured formation enthalpies by 0.06 eV per atom and volumes by 1.6% on average. Its competing phases and elements may have used one too. Put on one zero, their energies agreed within 0.13 meV per atom in nine of ten, but about one magnetic run in fifty ended in another state."}, "notes": ["A learned potential took the relaxation's first steps, and DFT finished it. No distortion of lower symmetry was looked for, except any that an order of spins or orbitals brings, so the crystal may be unstable against one.", "The hull is built from a list of measured and predicted phases of these elements, in the same method. Most of those were relaxed by a learned potential and then loosely by DFT, which in a few left the potential's cell as it was.", "In our tests the cohesive energies of 22 transition metals missed by 0.4 eV per atom on average, and a compound carries its elements' errors in proportion.", "A label such as Ca1 counts that element's sites, in the structure's order.", "The formation energy is relative to fcc Ca, ω-Ti (lower in r²SCAN than its usual form) and N₂ molecules.", "Our list of phases has no other structure of this formula, so none was compared.", "The relaxed crystal is itself among the listed phases, one from the Materials Project.", "The gap in r²SCAN is typically 20 to 30% too narrow, by our tests."], "values": {"formation_energy_eV_per_atom": -1.184, "energy_above_hull_meV_per_atom": 27, "cohesive_energy_eV_per_atom": 4.61, "band_gap_eV": 1.68, "gap_is_direct": false, "least_direct_gap_eV": 1.98, "density_g_per_cm3": 2.99, "volume_Å3_per_atom": 16.36, "magnetic_order": "none", "dimensions_of_bonding": 3, "is_polar": false, "nearest_neighbours_Å": {"Ti–N": 1.93, "Ca–N": 2.38}, "neighbours": {"Ca1": "4 N at 2.48 Å [CaN₄, with angles of 76, 122 and 136°]", "Ca2": "4 N (2 at 2.41, 1 at 2.42 and 1 at 2.45 Å) [CaN₄, with angles of 93, 105, 110 and 137°]", "Ca3": "5 N at 2.38 to 2.88 Å [distorted CaN₅ square pyramid]", "Ti": "4 N at 1.93 Å [TiN₄ tetrahedron, angles 103 to 122°]", "N1": "6 Ca (3 at 2.42, 1 at 2.45 and 2 at 2.59 Å)", "N2": "1 Ti at 1.93 Å and 5 Ca (4 at 2.38 to 2.48 and 1 at 2.88 Å)"}, "shortest_distances_of_other_pairs_Å": {"Ca–Ca": 2.97, "Ca–Ti": 3.1}, "lowest_mixture_of_other_formulas": [{"formula": "Ca4TiN4", "space_group": "P-1", "share_of_atoms": 0.643, "formation_energy_eV_per_atom": -1.355, "structure_is_from": "the Materials Project"}, {"formula": "Ca3N2", "space_group": "Ia-3", "share_of_atoms": 0.357, "formation_energy_eV_per_atom": -0.953, "structure_is_from": "the Materials Project"}], "energy_above_that_mixture_meV_per_atom": 27}, "structure": {"cell": {"a": 6.293, "b": 11.444, "c": 12.722}, "sites": [["Ca", "4a", 0, 0, 0.25], ["Ca", "8j", 0.2212, 0.0454, 0], ["Ca", "16k", 0.1264, 0.2779, 0.1258], ["Ti", "4b", 0.5, 0, 0.25], ["N", "8j", 0.1115, 0.8429, 0], ["N", "16k", 0.189, 0.3948, 0.3236]], "relaxed_in": "r²SCAN", "before_relaxation": {"source": "a calculated one from the Materials Project", "space_group": "Ibam", "cell": {"a": 6.331, "b": 11.517, "c": 12.815}, "sites": [["Ca", "4a", 0, 0, 0.25], ["Ca", "8j", 0.222, 0.0451, 0], ["Ca", "16k", 0.1274, 0.2781, 0.1258], ["Ti", "4b", 0.5, 0, 0.25], ["N", "8j", 0.111, 0.8431, 0], ["N", "16k", 0.1891, 0.3947, 0.3238]]}}, "notes_on_the_results": {"notes": ["Through its 4 N, Ca1 shares edges with 2 Ti, and corners with 16 Ca (Ca–N–Ca 90 to 173°). Through its 4 N, Ca2 shares edges with 3 Ca, and corners with 12 Ca (Ca–N–Ca 92 to 168°) and 2 Ti. Through its 5 N, Ca3 shares edges with 6 Ca and 1 Ti, and corners with 10 Ca (Ca–N–Ca 90 to 173°) and 1 Ti. Through its 4 N, Ti shares edges with 6 Ca, and corners with 8 Ca.", "No moments survive from a start with parallel spins.", "The band gap is indirect, from the zone-boundary point k = (0, 0, 1) to Γ. The least direct gap lies at Γ. Here k is in the reciprocal axes of the conventional cell."]}, "run_times": {"relaxation_and_ground_state": ["The learned potential PET-MAD, first guess at the structure, which DFT may not use (28 atoms): 10 s on 4 vCPUs (AMD EPYC).", "r²SCAN single point (28 atoms, 24 k-points, spin-polarised): 27 s on 4 vCPUs (AMD EPYC).", "r²SCAN single point (28 atoms, 96 k-points): 12 s on 16 vCPUs (AMD EPYC).", "r²SCAN relaxation (28 atoms, 24 k-points, 5 steps): 11 s on 16 vCPUs (AMD EPYC).", "r²SCAN single point with band energies (28 atoms, 24 k-points, bands at 48 k-points): 14 s on 16 vCPUs (AMD EPYC).", "r²SCAN single point with band energies (28 atoms, 24 k-points, bands at 8 k-points): 19 s on 4 vCPUs (AMD EPYC).", "Together these used 14 vCPU-minutes."]}}